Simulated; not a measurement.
{"formula": "ScMn6Ge6", "space_group": "Immm", "property": "relaxed structure and formation energy", "method": {"name": "r²SCAN", "program": "dft", "known_error": "On magnetic metals in our tests, it missed measured formation enthalpies by 0.08 eV per atom and volumes by 2% on average. Its competing phases and elements may have used any of our builds. Put on one zero, their energies agreed within 0.13 meV per atom in nine of ten, but about one magnetic run in fifty ended in another state."}, "notes": ["A learned potential took the relaxation's first steps, and DFT finished it. No distortion of lower symmetry was looked for, except any that an order of spins or orbitals brings, so the crystal may be unstable against one.", "The hull is built from a list of measured and predicted phases of these elements, in the same method. Most of those were relaxed by a learned potential and then loosely by DFT, which in a few left the potential's cell as it was.", "In our tests the cohesive energies of 22 transition metals missed by 0.4 eV per atom on average, and a compound carries its elements' errors in proportion.", "The states at the Fermi level are averaged over about 0.1 eV.", "A label such as Mn1 counts that element's sites, in the structure's order.", "The formation energy is relative to hcp Sc (ferromagnetic in r²SCAN, unlike the real metal; the moments lower that metal by about 40 meV per Sc atom), antiferromagnetic δ-Mn (lower in r²SCAN than its usual form) and diamond Ge.", "r²SCAN can give a metal moments that are too large, or that the real one lacks, and can choose the wrong order."], "caution": "Some of these results are doubtful; see the notes after them.", "values": {"formation_energy_eV_per_atom": -0.269, "energy_above_hull_meV_per_atom": 20, "cohesive_energy_eV_per_atom": 3.86, "band_gap_eV": 0.0, "states_at_fermi_level_per_eV_per_atom": 0.4, "unenhanced_sommerfeld_coefficient_mJ_per_K2_per_mol_of_atoms": 0.93, "density_g_per_cm3": 7.33, "volume_Å3_per_atom": 14.13, "magnetic_order": "ferromagnetic", "kind_of_order_is_decided_in_this_method": false, "net_moment_μB_per_formula_unit": 12.82, "dimensions_of_bonding": 3, "is_polar": false, "nearest_neighbours_Å": {"Mn–Ge": 2.49, "Ge–Ge": 2.6, "Sc–Ge": 2.75}, "neighbours": {"Sc": "8 Ge (2 at 2.75 and 6 at 2.93 Å) and 12 Mn (8 at 3.26 and 4 at 3.29 Å)", "Mn1": "6 Ge (2 at 2.49, 2 at 2.51 and 2 at 2.65 Å), 4 Mn at 2.56 Å and 2 Sc at 3.29 Å [distorted icosahedron]", "Mn2": "6 Ge (2 at 2.50, 2 at 2.52 and 2 at 2.66 Å), 4 Mn at 2.56 Å and 2 Sc at 3.26 Å [distorted icosahedron]", "Ge1": "1 Ge at 2.60 Å, 6 Mn (2 at 2.65 and 4 at 2.66 Å) and 1 Sc at 2.75 Å", "Ge2": "6 Mn (2 at 2.49 and 4 at 2.50 Å), 1 Sc at 2.93 Å and 3 Ge (2 at 2.97 and 1 at 2.99 Å)", "Ge3": "6 Mn (2 at 2.51 and 4 at 2.52 Å), 3 Ge (1 at 2.86 and 2 at 2.97 Å) and 2 Sc at 2.93 Å"}, "lowest_mixture_of_other_formulas": [{"formula": "Mn5Ge3", "space_group": "P6_3/mcm", "share_of_atoms": 0.615, "formation_energy_eV_per_atom": -0.193, "structure_is_from": "the Materials Project"}, {"formula": "ScMnGe2", "space_group": "Pbam", "share_of_atoms": 0.308, "formation_energy_eV_per_atom": -0.553, "structure_is_from": "the Materials Project"}, {"formula": "Ge", "share_of_atoms": 0.077}], "energy_above_that_mixture_meV_per_atom": 20}, "measured": ["Measured on ScMn6Ge6 (P6/mmm): volume 14.33 Å³/atom (diffraction)."], "structure": {"cell": {"a": 5.119, "b": 8.103, "c": 8.856}, "sites": [["Sc", "2a", 0, 0, 0], ["Mn", "4h", 0, 0.2455, 0.5], ["Mn", "8k", 0.25, 0.25, 0.25], ["Ge", "4g", 0, 0.3395, 0], ["Ge", "4i", 0, 0, 0.3312], ["Ge", "4j", 0.5, 0, 0.1617]], "relaxed_in": "r²SCAN", "before_relaxation": {"source": "a calculated one from the Alexandria database", "space_group": "Immm", "cell": {"a": 5.128, "b": 8.073, "c": 8.88}, "sites": [["Sc", "2a", 0, 0, 0], ["Mn", "4h", 0, 0.2474, 0.5], ["Mn", "8k", 0.25, 0.25, 0.25], ["Ge", "4g", 0, 0.3402, 0], ["Ge", "4i", 0, 0, 0.3325], ["Ge", "4j", 0.5, 0, 0.1643]]}}, "notes_on_the_results": {"notes": ["Another structure of this formula, a measured one (COD 1521310) in space group P6/mmm, lies 18 meV per atom below the crystal. That structure has a formation energy of −0.286 eV per atom and 14.1 Å³ per atom, and is listed with 13 atoms in its primitive cell. On its own mesh of k-points, that structure's gap is zero in r²SCAN.", "The magnetic order is undecided, since the lowest states are too close to rank with confidence."]}, "run_times": {"relaxation_and_ground_state": ["The learned potential PET-OMat, first guess at the structure, which DFT may not use (13 atoms): 10 s on 4 vCPUs (AMD EPYC).", "r²SCAN single point (13 atoms, 45 k-points, spin-polarised): 51 s on 4 vCPUs (Intel Xeon).", "r²SCAN single point (13 atoms, 256 k-points, spin-polarised, light settings): 28 s on 16 vCPUs (Intel Xeon).", "r²SCAN relaxation, 7 runs (spin-polarised): from 28 s (13 atoms, 256 k-points, 5 steps) to 72 s (52 atoms, 60 k-points, 5 steps) on 16 vCPUs, summing to 5.4 min.", "r²SCAN single point (13 atoms, 256 k-points, light settings): 12 s on 4 vCPUs (Intel Xeon).", "r²SCAN single point, 21 runs (spin-polarised): from 6 s (13 atoms, 256 k-points, light settings) to 92 s (52 atoms, 64 k-points, light settings) on 16 vCPUs, summing to 11 min.", "r²SCAN single point with band energies (13 atoms, 576 k-points, bands at 228 k-points, spin-polarised): 54 s on 16 vCPUs (Intel Xeon).", "Together these used 4.8 vCPU-hours."]}}